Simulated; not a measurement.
{"formula": "ScPtSi3", "space_group": "P2/m", "property": "optical response and colour of a metal", "method": {"name": "r²SCAN", "program": "dft", "known_error": "In our tests on 21 metals, its reflectance near 633 nm missed the measured one by 4 percentage points in the median, but by 19 to 28 in copper, TiN and AuAl₂, and in an earlier test by 38 in VN."}, "notes": ["The spectrum is that of independent particles, without local fields or spin–orbit coupling. The free electrons' damping isn't calculated, but taken as 0.1 eV. The transitions between bands are smeared by 0.1 eV, and their lifetimes, which would smooth peaks and dips, are left out.", "A reflectance is a flat surface's at normal incidence, and the colour is that of its mirror reflection in daylight. They and ε are means over polarisations. The film is free-standing and has that mean ε, and the sunlight is AM1.5G. The sphere is far smaller than the wavelength, and a value for a range is a mean over photon energy.", "The lowest plasmon is taken as the first energy at which ε₁ rises through zero with an ε₂ under 2, or under 5 if that zero is sharp. The strongest peak of energy loss can lie far higher. Over 8 eV ε₁ often grazes zero, so the plasmon can be many eV wide, and another zero could have counted. Its energy hasn't been tested against measurement."], "values": {"unscreened_plasma_energy_of_free_electrons_eV": 3.81, "least_unscreened_plasma_energy_over_polarisations_eV": 2.24, "polarisation_of_plasmon_and_onset": "in the direction in which the crystal conducts best", "lowest_plasmon_eV": 18.6, "interband_onset_eV": null, "reflectance_percent": {"450 nm": 49, "550 nm": 48, "633 nm": 49, "650 nm": 49}, "permittivity_at_633_nm": {"ε1": 5.0, "ε2": 18}, "interband_ε2": {"0.5 eV": 43, "0.75 eV": 37, "1 eV": 29, "1.25 eV": 21, "1.5 eV": 18, "2 eV": 18, "3 eV": 17, "5 eV": 11}, "colour_CIELAB": {"L*": 75, "a*": 1, "b*": 0, "C*": 1}, "sunlight_absorbed_by_an_opaque_piece_percent": 46, "daylight_through_a_10_nm_film_percent": 25, "width_of_hyperbolic_range_eV": 0.0, "absorption_of_a_small_sphere_in_water_um2_per_um3": {"400 to 700 nm": 13, "700 to 1350 nm": 5.6}, "mean_interband_ε2_from_800_to_2500_nm": 29}, "structure": {"cell": {"a": 4.077, "b": 3.89, "c": 10.814, "beta": 100.69}, "sites": [["Sc", "2m", 0.1749, 0, 0.345], ["Pt", "2n", 0.3581, 0.5, 0.772], ["Si", "2m", 0.4633, 0, 0.1052], ["Si", "2n", 0.0682, 0.5, 0.1106], ["Si", "2n", 0.2772, 0.5, 0.5543]], "relaxed_in": "r²SCAN", "starting_structure": "a calculated one from the Alexandria database"}, "ground_state": {"method": "r²SCAN", "program": "dft", "energy_above_hull_meV_per_atom": 67, "magnetic_order": "none"}, "notes_on_the_results": {"notes": ["The free electrons' plasma energy is 3.81 eV (4.7 along b, 4.1 nearly perpendicular to the bc plane and 2.2 at 4° from c). The plasmon is given for light polarised in the direction in which the crystal conducts best. That polarisation's ε₁ first rises through zero at 1.55 eV, but with an ε₂ of 17 that is too damped to count as a plasmon. The lowest zero that is sharp, or has little loss, is the plasmon at 18.60 eV.", "For light polarised in the direction in which the crystal conducts best, the ε₂ of the transitions between bands is already over 1 at 0.3 eV, the lowest energy that is looked at, so no onset is given. A clear window, in which it stays under 1 just above the plasmon, is looked for only where the plasmon lies under 5 eV.", "At 633 nm, depending on the polarisation, the reflectance runs from 46 to 52%, a contrast of 6 points.", "The absorption of a small sphere of it in water has no strong, clear peak between 0.5 and 5 eV, but rises to 50 μm² per μm³ by 5 eV. The sphere's plasmon needs ε₁ near −3.5 and a small ε₂.", "From 0.38 eV to 1.67 eV, ε₁ is negative for one polarisation and positive for another, and that is the widest of several such stretches. But to count as hyperbolic it has to be larger in size than ε₂ in both, and no such range is 0.05 eV wide. Within that stretch it comes nearest at 0.76 eV, where ε is −32 + 47i along b and 17 + 22i along c."]}, "run_times": {"this_property": ["r²SCAN single point with independent-particle optics (10 atoms, 336 k-points, 168-point k-mesh for the optics, 113 bands, k·p interpolation between the k-points): 3.3 min on 4 vCPUs (Intel Xeon)."]}}